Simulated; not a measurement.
{"formula": "Cr2S2BrCl", "space_group": "Pmm2", "property": "magnetic ground state among collinear orders", "method": {"name": "r²SCAN+rVV10", "program": "dft", "known_error": "On insulators without a U in our tests, it told rightly whether a magnet has a net moment or is an antiferromagnet in 124 of 135, missed measured ordered moments by 0.4 μB on average, and gave an order to 9 of 22 that really have none. Its competing phases and elements may have used any of our builds. Put on one zero, their energies agreed within 0.13 meV per atom in nine of ten, but about one magnetic run in fifty ended in another state."}, "notes": ["The moments are spins alone, and a site's is that within a sphere whose radius is about 0.4 of its atom's shortest bond.", "A label such as Cr1 counts that element's sites, in the structure's order.", "Without a U, the gap in r²SCAN+rVV10 of a compound with moments on an open d shell can be several times too narrow."], "caution": "Some of these results are doubtful; see the notes after them.", "values": {"magnetic_order": "ferromagnetic", "kind_of_order_is_decided_in_this_method": false, "net_moment_μB_per_formula_unit": 6.0, "magnetisation_T": 0.55, "site_moments_μB": {"Cr1": 2.77, "Cr2": 2.77, "S1": -0.11, "S2": -0.12}, "list_of_orders": [{"order": "parallel spins", "energy_meV_per_magnetic_atom": 0}, {"order": "spins opposed in none of the Cr1–Cr1 pairs at 3.48 Å, none of the Cr2–Cr2 pairs at 3.48 Å, none of the Cr1–Cr2 pairs at 3.58 Å, none of the Cr1–Cr1 pairs at 4.75 Å, none of the Cr2–Cr2 pairs at 4.75 Å and all of the Cr1–Cr2 pairs at 6.34 Å", "energy_meV_per_magnetic_atom": 0.2}, {"order": "spins opposed in none of the Cr1–Cr1 pairs at 3.48 Å, none of the Cr2–Cr2 pairs at 3.48 Å, 1/4 of the Cr1–Cr2 pairs at 3.58 Å, half of the Cr1–Cr1 pairs at 4.75 Å, half of the Cr2–Cr2 pairs at 4.75 Å and 3/4 of the Cr1–Cr2 pairs at 6.34 Å", "energy_meV_per_magnetic_atom": 22}, {"order": "spins opposed in none of the Cr1–Cr1 pairs at 3.48 Å, none of the Cr2–Cr2 pairs at 3.48 Å, half of the Cr1–Cr2 pairs at 3.58 Å, all of the Cr1–Cr1 pairs at 4.75 Å, all of the Cr2–Cr2 pairs at 4.75 Å and half of the Cr1–Cr2 pairs at 6.34 Å", "energy_meV_per_magnetic_atom": 41}]}, "structure": {"cell": {"a": 3.48, "b": 4.754, "c": 7.639}, "sites": [["Cr", "1a", 0, 0, 0], ["Cr", "1d", 0.5, 0.5, 0.2654], ["S", "1b", 0, 0.5, 0.0524], ["S", "1c", 0.5, 0, 0.2136], ["Br", "1b", 0, 0.5, 0.4993], ["Cl", "1c", 0.5, 0, 0.7889]], "relaxed_in": "r²SCAN+rVV10", "starting_structure": "a calculated one from the Materials Project"}, "ground_state": {"method": "r²SCAN+rVV10", "program": "dft", "energy_above_hull_meV_per_atom": 2}, "notes_on_the_results": {"notes": ["By their coarse meshes of k-points, the list's energies can be several meV off.", "The magnetic order is undecided, since the lowest states are too close to rank with confidence. One of them has opposed spins and no net moment, and the values are for another. The pairs that S bridges at over 140° are Cr–S–Cr at 4.75 Å (161°).", "This is the lowest state found from ten collinear starts. The list's distances and energies, per Cr, are from rougher runs with fewer k-points, on the structure relaxed from parallel spins. With the full k-points, and relaxed only where that promised a gain, the best other state lies 0.2 meV per Cr higher. The gap depends on the order: in r²SCAN+rVV10 and on the same k-points, another state, with opposed spins and no net moment, has a gap that is 0.13 eV wider. The list leaves out further states, from +42 up."]}}